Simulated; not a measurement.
{"formula": "BaSm2CuO5", "space_group": "Pnma", "property": "relaxed structure and ground state", "method": {"name": "r²SCAN", "program": "our DFT code", "in_general": "The crystal is relaxed with density functional theory in our DFT code, a plane-wave PAW code, using r²SCAN, a meta-GGA functional, with spin. DFT starts from a learned potential's guess (PET-MAD or PET-OMat) where that lies near the starting structure, and from the starting structure too where the guess goes far. A few collinear magnetic orders are tried wherever a moment survives, and the relaxation keeps the starting symmetry unless such an order lowers it. All this is at 0 K, for perfectly ordered crystals, without zero-point energy, spin–orbit coupling, a Hubbard U or long-range dispersion forces.", "caveats": ["Holding 4f in the core leaves false steps in formation energy. Beyond La's own error against measurement, our sesquioxides in plain r²SCAN are bound too weakly by 0.4 eV for each Pr, 0.25 for Nd and 0.1 for Sm, and too strongly by up to 0.1 for Tb to Er and 0.2 for Tm.", "The steps are smaller in alloys. The energy above competing phases mostly cancels these steps. A frozen 4f shell overstates the lanthanides' contraction. In our r²SCAN tests against measured cells, insulators' volumes were typically 2% too large with Pr or Nd and 1 to 2% too small with Dy to Tm, against 0.5% too large with Y, La or Lu.", "Our PAW files hold the 4f electrons of Sm in the core, as those of a trivalent ion, so its 4f moments and levels are left out unless a method treats that shell by name."]}, "notes": ["Sm is calculated as trivalent, with its 4f electrons held in the core, so their moment and levels are left out. Its PAW file is pslibrary's, regenerated by Quantum ESPRESSO 7.5's atomic code with an added f projector that was set by agreement with VASP.", "Holding 4f in the core leaves false steps in formation energy. Beyond La's own error against measurement, our sesquioxides in plain r²SCAN are bound too weakly by 0.4 eV for each Pr, 0.25 for Nd and 0.1 for Sm, and too strongly by up to 0.1 for Tb to Er and 0.2 for Tm. Gd's and Lu's, with 4f in the valence, are 0.15 and 0.2 too weak on that scale. The steps are smaller in alloys. The energy above competing phases mostly cancels these steps. A frozen 4f shell overstates the lanthanides' contraction. In our r²SCAN tests against measured cells, insulators' volumes were typically 2% too large with Pr or Nd and 1 to 2% too small with Dy to Tm, against 0.5% too large with Y, La or Lu."], "values": {"volume_Å3_per_atom": 14.43, "density_g_per_cm3": 7.44, "band_gap_eV": 1.55, "least_direct_gap_eV": 1.65, "magnetic_order_without_4f_moments": "antiferromagnetic", "net_spin_moment_without_4f_moments_μB_per_formula_unit": 0.0, "largest_atomic_spin_moment_without_4f_moments_μB": 0.63}, "structure": {"cell": {"a": 12.366, "b": 5.757, "c": 7.298}, "sites": [["Ba", "4c", 0.0935, 0.25, 0.0679], ["Sm", "4c", 0.2118, 0.25, 0.6123], ["Sm", "4c", 0.4256, 0.25, 0.895], ["Cu", "4c", 0.3391, 0.25, 0.2823], ["O", "4c", 0.4019, 0.25, 0.5751], ["O", "8d", 0.0675, 0.5111, 0.6678], ["O", "8d", 0.2277, 0.0083, 0.349]], "relaxed_in": "r²SCAN", "starting_structure": "a measured one from the Crystallography Open Database", "before_relaxation": {"space_group": "Pnma", "cell": {"a": 12.405, "b": 5.744, "c": 7.283}, "sites": [["Ba", "4c", 0.0942, 0.25, 0.0679], ["Sm", "4c", 0.211, 0.25, 0.6146], ["Sm", "4c", 0.4261, 0.25, 0.8946], ["Cu", "4c", 0.3408, 0.25, 0.2868], ["O", "4c", 0.405, 0.25, 0.576], ["O", "8d", 0.063, 0.511, 0.668], ["O", "8d", 0.226, 0.006, 0.351]]}}, "measured": ["Measured at an unlisted temperature: a = 12.405 Å, b = 5.744 Å and c = 7.283 Å (Schiffler and Müller-Buschbaum, Zeitschrift für anorganische und allgemeine Chemie, 1986; COD 2002374). The relaxed volume is 0.1% larger. In the measured cell, the relaxed fractional coordinates put every atom within 0.06 Å of its measured place."], "notes_on_the_results": {"notes": ["Relaxed BaSm₂CuO₅: space group Pnma, 36 atoms in the primitive cell, 14.43 Å³ per atom, 7.44 g/cm³", "Neighbours: Ba has 11 O at 2.59 to 3.30 Å. Sm1 has 7 O (3 at 2.37, 2 at 2.38 and 2 at 2.40 Å). Sm2 has 7 O at 2.35 to 2.43 Å and 1 Cu at 3.02 Å. Cu has 5 O (2 at 1.98, 2 at 2.02 and 1 at 2.27 Å) and 2 Sm at 2.88 and 3.02 Å [CuO₅ square pyramid]. O1 has 1 Cu at 2.27 Å, 2 Sm at 2.35 and 2.37 Å and 3 Ba (1 at 2.59 and 2 at 2.88 Å). O2 and O3 have 1 Cu at 1.98 to 2.02 Å, 3 Sm at 2.36 to 2.43 Å and 2 Ba at 2.98 to 3.30 Å. The shortest Ba–Cu distance is 3.33 Å, Sm–Sm 3.35 Å, Ba–Sm 3.63 Å and Ba–Ba 3.82 Å.", "Formation energy: −2.918 eV per atom, from bcc Ba (space group Im-3m), rhombohedral Sm (space group R-3m), fcc Cu (space group Fm-3m) and O₂ molecules.", "Magnetism: antiferromagnetic, with no net moment. Spins are parallel out to 5.76 Å, and opposed in all of the Cu–Cu pairs at 5.85 Å and in all at 6.20 Å. The spins form (100) layers 2.2 to 4.0 Å apart, two up and two down. The moments within atomic spheres, whose radii are about 0.4 of each atom's shortest bond and so grow with it, are Cu ±0.63, O2 ±0.09, O3 ±0.09 μB. Sm's 4f moment is left out, since its 4f electrons are held in the core.", "This is the lowest state found from 14 collinear starts. On the structure relaxed from parallel spins, rougher runs with fewer k-points give the states these energies in meV per Cu, by the share of Cu–Cu pairs that are opposed: half at 5.14 Å, half at 5.85 Å and all at 7.30 Å, −9.6; this order (none at 5.14 Å and all at 5.85 Å), −9.6; half at 5.14 Å, half at 5.85 Å and none at 7.30 Å, −9.5; all at 5.14 Å and none at 5.85 Å, −8.3; parallel, 0. With the full k-points, and relaxed only where that promised a gain, this state lies 9.4 meV per Cu below parallel spins. This order promised next to none, so its structure is the one to which the parallel start relaxed. The list leaves out further states, from −5.2 up.", "Band gap (r²SCAN): 1.55 eV, indirect, from the zone-boundary point k = (0.5, 0, 0) to a point near k = (0.46, 0.39, 0.06). The least direct gap is 1.65 eV, at a point near k = (0.48, 0.36, 0). Here k is in the reciprocal axes of the conventional cell."]}, "run_times": {"this_calculation": ["The learned potential PET-OMat, first guess at the structure, which DFT may not use (36 atoms): 9 s on 4 vCPUs (Intel Xeon).", "Our DFT code, r²SCAN single point, 10 runs (36 atoms): from 16 s (12 k-points, light settings) to 98 s (16 k-points, spin-polarised) on 4 vCPUs (AMD EPYC), summing to 6.3 min.", "Our DFT code, r²SCAN single point, 11 runs (spin-polarised): from 12 s (36 atoms, 24 k-points, light settings) to 1.8 min (72 atoms, 8 k-points, light settings) on 16 vCPUs, summing to 6.8 min.", "Our DFT code, r²SCAN relaxation (36 atoms, 40 k-points, spin-polarised, 5 steps): 72 s on 16 vCPUs (Intel Xeon).", "Our DFT code, r²SCAN single point with band energies, 3 runs (36 atoms, 105 k-points, spin-polarised): from 94 s (bands at 60 k-points) to 5.6 min (bands at 29 k-points) on 16 vCPUs, summing to 12 min.", "Together these used 5.8 vCPU-hours."]}}